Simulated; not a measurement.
{"step": "CCHCHCHCHC* → CHCHCHC* + CHC*", "face": "C54-TiSi₂(111)", "about": "Part of a network of reactions for the thermal atomic layer deposition of TiSi2 on itself. The slab was cut from the crystal at rev-vdW-DF2's lattice (a = 4.805, b = 8.267, c = 8.541 Å), and is 6.9 Å thick, with its lowest 42% of atoms held and Si outermost. In rev-vdW-DF2 it had the lowest surface energy of 26 endings of 9 low-index faces that aren't polar, each in its smallest cell, at chemical potentials midway between those of the film's equilibria with its two neighbouring solids. In rev-vdW-DF2's tests of this slab with Cl, CO and an adatom, a finer k-mesh than the energies' moved an energy of adsorption by up to 0.01 eV (1.1%), a wider cell (where the site was the same) by 0.006 eV (0.5%), and more held layers by 0.04 eV (3.5%), where the percentages are of those energies' mean size. The film is taken to be this form of the crystal, though it may grow in another, or be amorphous.", "method": "Plane-wave PAW DFT in our DFT code. rev-vdW-DF2 made the structures and vibrations, from starts that learned potentials proposed, and r²SCAN+rVV10, optB88-vdW and RPBE are single points on those structures. optB88-vdW is close kin to rev-vdW-DF2, so their agreement shows little, and RPBE has no dispersion, so it binds large fragments too weakly. A star marks what is adsorbed. Each fragment is alone in its cell on a clean face, where a film that grows is crowded and rough. Energies are electronic, with no zero-point energy unless they say so. The slab is Ti24Si48, with its lowest 30 atoms held, in a cell of 1.36 nm² by 25 Å, with a dipole correction. Its k-mesh is 2×2 shifted for structures and 3×3 for energies, which are extrapolated from a Gaussian smearing of 0.2 eV. Each energy had a search for lower electronic states. rev-vdW-DF2's also tested for a magnet, and the other methods have spin only where it found one. Wavenumbers are with the slab held still, so by the reduced mass the stretch of a bond to one of its atoms is too low, by up to about half where that atom is much the lighter. Reactants and products are each at their lowest found, and apart, from runs that aren't among those timed here. Atoms count as bonded within 1.22 times the sum of their covalent radii plus 0.1 Å, and hollows of different stacking aren't told apart.", "search": "The learned potential PET-MAD began 18 scans and 40 guesses with the bonds half made, and refined the lowest, which it also tried at 24 other places. Another learned potential climbed from 32 copies of the lowest tops. A second search began from a low pose of CCHCHCHCHC* that DFT had relaxed. DFT tried 3 of the lowest paths, and a lower one may exist. Moves between sites and conformers are taken to be faster than the step. One calculator jumped between all these structures, which is the likely cause of any warning on its trajectory's energy.", "known_errors": ["Against 15 barriers of small molecules on Ru, Rh, Ir and NiAl, derived from measurements (three are those of functionals that match molecular beams, one of them RPBE), the mean absolute error was 0.41 eV (46% of the mean size) in rev-vdW-DF2, 0.50 (55%) in r²SCAN+rVV10, 0.35 (39%) in optB88-vdW and 0.16 (18%) in RPBE. On average rev-vdW-DF2 put the 7 from the gas 0.56 eV (77%) too low, the 5 splittings on the surface 0.29 eV (31%) too low and the 3 recombinations 0.28 eV (22%) too high. In rev-vdW-DF2, 29 differences between them of over 0.2 eV (0.87 on average) were 58% off, and 86% had the right sign. So rev-vdW-DF2 missed our pass mark (0.2 eV and 25%, with differences under 50% off and 85% right in sign). RPBE met it. Trends between faces are barely tested. No measured case had a halogen, a precursor or a large ligand, or was on Mo or a silicide.", "A random 162 steps were searched again on PET-MAD alone, about three times as hard and from another seed. In rev-vdW-DF2 its top was over 0.1 eV lower (about 14% of a typical barrier) in 24, and that much higher in 11. Only 10 of the lower ones were converged saddles that lead to the products, and those were at most 0.5 eV lower.", "As a test of the program alone, VASP made r²SCAN+rVV10 single points on the same structures for 1099 steps of smaller fragments without spin. Its barriers differed from our DFT code's by a mean 0.004 eV (0.6% of their mean size), and by at most 0.03."], "outcome": "The top is a saddle that was converged on DFT's forces, with a negative curvature along its mode. DFT relaxations from its two sides gave the structures before and after it. Those could stop at 0.05 eV/Å, so either may be a shelf and no true minimum.", "top_above_the_reactants_eV": {"rev-vdW-DF2": 1.1, "r²SCAN+rVV10": 1.11, "optB88-vdW": 1.16, "RPBE": 1.14, "range": "0.06 eV, 5% of their mean size (0.06 eV without RPBE)"}, "reaction_energy_eV": {"rev-vdW-DF2": 0.27, "r²SCAN+rVV10": 0.35, "optB88-vdW": 0.35, "RPBE": 0.52, "range": "0.25 eV, 67% of their mean size (0.08 eV without RPBE)", "signs": "agree"}, "rates": {"about": "By transition-state theory, at kT/h over the highest in free energy of the top and the two sides, with no tunnelling, diffusion or count of equivalent paths. Where two fragments meet, a constant is per site, and is to be multiplied by both coverages. The adsorbate's atoms vibrate harmonically on a rigid slab, with imaginary modes and those under 50 cm⁻¹ raised to that, which understates the entropy of what is loosely bound.", "°C": [200, 300, 400], "forward": {"rev-vdW-DF2_zero_point_change_to_the_top_eV": -0.11, "rev-vdW-DF2_prefactor_over_the_top_at_300_°C_per_s": "7.3e+12", "log10_rate_constant_per_s": {"rev-vdW-DF2": [2.2, 4.1, 5.5], "r²SCAN+rVV10": [2.1, 4.1, 5.4], "optB88-vdW": [1.6, 3.6, 5.0], "RPBE": [1.7, 3.7, 5.2], "range": [0.6, 0.5, 0.5], "range_without_RPBE": [0.6, 0.5, 0.5]}}, "backward": {"rev-vdW-DF2_zero_point_change_to_the_top_eV": -0.04, "rev-vdW-DF2_prefactor_over_the_top_at_300_°C_per_s": "1.4e+13", "log10_rate_constant_per_s": {"rev-vdW-DF2": [4.6, 6.1, 7.2], "r²SCAN+rVV10": [5.4, 6.8, 7.8], "optB88-vdW": [4.9, 6.4, 7.4], "RPBE": [6.9, 8.0, 8.8], "range": [2.3, 1.9, 1.6], "range_without_RPBE": [0.8, 0.7, 0.6]}}}, "in_rev-vdW-DF2": {"apart": {"CCHCHCHCHC*": "C to 2 Si and 1 Ti; C to 1 Si; C to 2 Si and 2 Ti", "CHC*": "C to 2 Si and 2 Ti; C to 1 Si and 2 Ti", "CHCHCHC*": "C to 2 Si and 1 Ti; C to 1 Ti (×2); C to 1 Si and 1 Ti"}, "along_the_path": {"before": {"eV_against_the_top_on_the_structures_mesh": -0.55, "parting_C6–C8_Å": 1.52, "bonded": "C to 2 Si and 2 Ti (×2); C to 1 Si"}, "top": {"eV_against_the_top_on_the_structures_mesh": 0.0, "parting_C6–C8_Å": 1.85, "bonded": "C to 2 Si and 1 Ti; C to 1 Si; C to 1 Si and 1 Ti; C to 2 Si and 2 Ti"}, "after": {"eV_against_the_top_on_the_structures_mesh": -0.89, "parting_C6–C8_Å": 3.11, "bonded": "C to 2 Si and 1 Ti; C to 1 Si; C to 1 Si and 2 Ti; C to 2 Si and 2 Ti"}}, "at_the_top": {"bonds_to_the_slab_Å": {"C1–Si(s)": [1.92, 1.92], "C1–Ti(s)": [2.18], "C6–Si(s)": [1.85], "C8–Si(s)": [2.17], "C8–Ti(s)": [2.64], "C10–Si(s)": [1.93, 1.94], "C10–Ti(s)": [2.28, 2.37]}, "own_bonds_Å": {"C1–C2": 1.45, "C2–C4": 1.38, "C4–C6": 1.43, "C6–C8": 1.85, "C8–C10": 1.46}, "bader_charge_e": -4.19, "bader_charges_e": {"C1": -1.6, "C2": -0.03, "C4": -0.02, "C6": -0.63, "C8": -0.46, "C10": -1.61}, "work_function_eV": {"clean": 4.68, "with_it": 4.42}, "d_band_centre_of_the_bonded_atoms_when_clean_eV": 1.1, "largest_move_of_a_slab_atom_Å": 0.56, "wavenumbers_cm-1": "297i 134 177 228 295 337 377 408 471 526 529 588 691 726 784 870 893 912 1010 1022 1059 1128 1160 1183 1355 1420 2945 3030 3071 3089", "structure_Å": "C1 0.00 0.00 0.52; C2 0.07 0.51 1.87; H3 1.02 0.91 2.25; C4 -1.08 0.55 2.63; H5 -1.09 0.98 3.64; C6 -2.27 0.13 1.96; H7 -3.21 -0.03 2.49; C8 -2.69 1.36 0.64; H9 -2.22 2.23 1.11; C10 -4.07 1.51 0.17; Ti(s) -0.41 1.54 -0.97; Si(s) 1.57 -0.06 -0.59; Si(s) -1.82 -0.60 0.32; Ti(s) -3.19 2.21 -1.81; Ti(s) -6.16 1.46 -0.96; Si(s) -4.31 -0.17 -0.74; Si(s) -4.71 3.34 0.20"}}, "notes_on_the_results": {"doubts": ["CHCHCHC* moves an atom of the slab by 0.76 Å, so it doesn't simply lie on the face as that was cut."]}, "run_times": ["a search for a fragment's poses with the learned potential PET-MAD (82 atoms): 653 s on 16 vCPUs (AMD EPYC).", "a search for a step's saddles with the learned potential PET-MAD, 2 runs (82 atoms): 692 to 1,349 s each on 16 vCPUs (AMD EPYC, Intel Xeon).", "rev-vdW-DF2 search for a saddle and its ends in our DFT code, with the learned potential PET-MAD choosing the steps, 3 runs (82 atoms): 233 to 689 s each on 16 vCPUs (AMD EPYC).", "rev-vdW-DF2 relaxation of a slab in our DFT code (72 atoms): 25 s on 16 vCPUs (AMD EPYC).", "rev-vdW-DF2 single point on a slab in our DFT code, with a search for lower electronic states, 3 runs (72 to 82 atoms): 14 to 309 s each on 16 vCPUs (AMD EPYC).", "r²SCAN+rVV10 single point on a slab in our DFT code, with a search for lower electronic states, 2 runs (72 to 82 atoms): 85 to 152 s each on 16 vCPUs (AMD EPYC).", "optB88-vdW single point on a slab in our DFT code, with a search for lower electronic states, 2 runs (72 to 82 atoms): 27 to 41 s each on 16 vCPUs (AMD EPYC).", "RPBE single point on a slab in our DFT code, with a search for lower electronic states, 2 runs (72 to 82 atoms): 19 to 53 s each on 16 vCPUs (AMD EPYC).", "searches for saddles and their ends with a learned potential, and not DFT (82 atoms): 40 s on one shared H100.", "rev-vdW-DF2 force constants of an adsorbate by finite differences in our DFT code, 2 runs (82 atoms): 348 to 522 s each on 16 vCPUs (AMD EPYC)."]}